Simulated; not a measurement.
{"material": "amorphous Ti₀.₉Ta₀.₁O₁.₇₆N₀.₂ on GaN", "family": "amorphous insulators on GaN and silicon carbide", "design": {"channel": "GaN", "host": "Ti", "guest": "Ta", "share": 0.1, "nitrogen": 0.1}, "what": "one periodic stack of amorphous Ti₀.₉Ta₀.₁O₁.₇₆N₀.₂ and GaN(0001), with two interfaces", "formula": "Ga120Ta4Ti33H18N128O73", "method": "Quenched from the melt with the learned potential PET-MAD, and partly relaxed in r²SCAN with the channel's inner planes held. The barriers use this stack's line-up, HSE06 edges for the channel, and dielectric-dependent PBE0 edges for the vibrating glass. The channel is two mirrored halves, whose backs are capped with hydrogen and face each other across a gap.", "check_against_measurements": {"summary": "Barriers for holes were compared with 18 photoemission values from three groups, mostly of simple oxides on GaN. A change of insulator within one group's values was 0.63 eV off, against 1.03 eV for predicting no change, but among the metal oxides alone it was hardly better than predicting no change. Barriers for electrons failed the same check (1.6 eV off, no better than no change), and oxynitrides, the interface's own dipole and the other properties are unchecked.", "properties": {"barrier for holes": {"bar": "missed, with an error in a change of 0.63 eV, where 0.5 was allowed and predicting no change gives 1.03", "least_change_taken_as_resolved": "0.65 eV"}}, "failed": {"barrier for electrons": "an error in a change of 1.63 eV, against a bar of 0.50 and 1.60 for predicting no change"}}, "known_limit": "Against 12 measured cases on GaN and SiC, ten of this method's conduction edges were within about 0.8 eV, as often high as low. MgO's was about 3 eV too low, and that of an oxide of Al and Ti 1.5 eV too high. So a change in the barrier for electrons between insulators was no better than predicting none.", "caveats": ["By our own rule, a cell is partly crystallised if its cations' strongest Bragg peak is over half a perfect crystal's. Glassy ones have 0.15 to 0.4 of it, and some lie between.", "The hybrid's gaps of these glasses can miss those of real films by about 2 eV either way. Silica's is 9.9 eV against a measured 8.9 (Afanas'ev and Stesmans, 2000), and MgO's barriers on GaN are 2.3 eV for holes and 0.1 for electrons, against a measured 1.2 and 2.8 (Supardan and colleagues, 2019)."], "against_photoemission": "This very pair wasn't compared. In the check's TiO₂ on GaN, the insulator's conduction edge over the channel's valence edge is 0.53 eV above one group's measured value, and the barrier for holes is 0.34 eV above one group's measured value. Nitrogen moves the valence edge, and this design may miss by another amount.", "quench_ps": 14.4, "partly_crystallised": false, "strongest_bragg_peak_of_the_cations": 0.249, "barriers_ev": {"electrons": 0.182, "holes": 0.684}, "r2scan_gap_at_one_k_point_ev": 2.077, "largest_force_left_ev_angstrom": 0.114, "structure_from_learned_potential": {"lattice_angstrom": [[9.567, 5.524, 0.0], [-9.567, 5.524, 0.0], [0.0, 0.0, 45.457]], "sites_fractional": [["Ga", 0.0019, 0.5049, 0.6166], ["Ga", 0.1721, 0.8404, 0.6155], ["Ga", 0.0005, 0.0036, 0.6159], ["Ga", 0.1686, 0.3379, 0.6171], ["Ga", 0.3342, 0.6712, 0.6195], ["Ga", 0.3338, 0.1706, 0.6189], ["Ga", 0.503, 0.5093, 0.6169], ["Ga", 0.6715, 0.8402, 0.6163], ["Ga", 0.5071, 0.0127, 0.6231], ["Ga", 0.6699, 0.3402, 0.617], ["Ga", 0.8394, 0.6713, 0.6159], ["Ga", 0.8382, 0.1728, 0.6144], ["N", 0.1687, 0.6713, 0.6033], ["N", 0.3409, 0.0079, 0.6039], ["N", 0.1691, 0.1714, 0.603], ["N", 0.3338, 0.5056, 0.6034], ["N", 0.5018, 0.8413, 0.6057], ["N", 0.5003, 0.3387, 0.6046], ["N", 0.6732, 0.6732, 0.6026], ["N", 0.8356, 0.0043, 0.6014], ["N", 0.669, 0.1726, 0.6038], ["N", 0.836, 0.5037, 0.6021], ["N", 0.0041, 0.8388, 0.6019], ["N", 0.0047, 0.3404, 0.6021], ["Ga", 0.1671, 0.667, 0.5603], ["Ga", 0.3355, 0.0018, 0.561], ["Ga", 0.1674, 0.1674, 0.5603], ["Ga", 0.333, 0.501, 0.5605], ["Ga", 0.4996, 0.835, 0.5616], ["Ga", 0.4996, 0.3337, 0.5608], ["Ga", 0.6677, 0.6676, 0.5599], ["Ga", 0.8337, 0.0001, 0.5593], ["Ga", 0.6656, 0.1665, 0.5607], ["Ga", 0.8338, 0.5002, 0.5597], ["Ga", 0.0006, 0.8339, 0.5596], ["Ga", 0.0011, 0.3345, 0.5597], ["N", 0.0, 0.5, 0.546], ["N", 0.1667, 0.8333, 0.546], ["N", 0.0, 0.0, 0.546], ["N", 0.1667, 0.3333, 0.546], ["N", 0.3333, 0.6667, 0.546], ["N", 0.3333, 0.1667, 0.546], ["N", 0.5, 0.5, 0.546], ["N", 0.6667, 0.8333, 0.546], ["N", 0.5, 0.0, 0.546], ["N", 0.6667, 0.3333, 0.546], ["N", 0.8333, 0.6667, 0.546], ["N", 0.8333, 0.1667, 0.546], ["Ga", 0.0, 0.5, 0.503], ["Ga", 0.1667, 0.8333, 0.503], ["Ga", 0.0, 0.0, 0.503], ["Ga", 0.1667, 0.3333, 0.503], ["Ga", 0.3333, 0.6667, 0.503], ["Ga", 0.3333, 0.1667, 0.503], ["Ga", 0.5, 0.5, 0.503], ["Ga", 0.6667, 0.8333, 0.503], ["Ga", 0.5, 0.0, 0.503], ["Ga", 0.6667, 0.3333, 0.503], ["Ga", 0.8333, 0.6667, 0.503], ["Ga", 0.8333, 0.1667, 0.503], ["N", 0.1667, 0.6667, 0.4889], ["N", 0.3333, 1.0, 0.4889], ["N", 0.1667, 0.1667, 0.4889], ["N", 0.3333, 0.5, 0.4889], ["N", 0.5, 0.8333, 0.4889], ["N", 0.5, 0.3333, 0.4889], ["N", 0.6667, 0.6667, 0.4889], ["N", 0.8333, 1.0, 0.4889], ["N", 0.6667, 0.1667, 0.4889], ["N", 0.8333, 0.5, 0.4889], ["N", 0.0, 0.8333, 0.4889], ["N", 1.0, 0.3333, 0.4889], ["Ga", 0.1667, 0.6667, 0.4458], ["Ga", 0.3333, 1.0, 0.4458], ["Ga", 0.1667, 0.1667, 0.4458], ["Ga", 0.3333, 0.5, 0.4458], ["Ga", 0.5, 0.8333, 0.4458], ["Ga", 0.5, 0.3333, 0.4458], ["Ga", 0.6667, 0.6667, 0.4458], ["Ga", 0.8333, 1.0, 0.4458], ["Ga", 0.6667, 0.1667, 0.4458], ["Ga", 0.8333, 0.5, 0.4458], ["Ga", 0.0, 0.8333, 0.4458], ["Ga", 1.0, 0.3333, 0.4458], ["N", 0.0, 0.5, 0.4317], ["N", 0.1667, 0.8333, 0.4317], ["N", 0.0, 0.0, 0.4317], ["N", 0.1667, 0.3333, 0.4317], ["N", 0.3333, 0.6667, 0.4317], ["N", 0.3333, 0.1667, 0.4317], ["N", 0.5, 0.5, 0.4317], ["N", 0.6667, 0.8333, 0.4317], ["N", 0.5, 0.0, 0.4317], ["N", 0.6667, 0.3333, 0.4317], ["N", 0.8333, 0.6667, 0.4317], ["N", 0.8333, 0.1667, 0.4317], ["Ga", 0.0, 0.5, 0.3887], ["Ga", 0.1667, 0.8333, 0.3887], ["Ga", 0.0, 0.0, 0.3887], ["Ga", 0.1667, 0.3333, 0.3887], ["Ga", 0.3333, 0.6667, 0.3887], ["Ga", 0.3333, 0.1667, 0.3887], ["Ga", 0.5, 0.5, 0.3887], ["Ga", 0.6667, 0.8333, 0.3887], ["Ga", 0.5, 0.0, 0.3887], ["Ga", 0.6667, 0.3333, 0.3887], ["Ga", 0.8333, 0.6667, 0.3887], ["Ga", 0.8333, 0.1667, 0.3887], ["N", 0.1667, 0.6667, 0.3746], ["N", 0.3333, 1.0, 0.3746], ["N", 0.1667, 0.1667, 0.3746], ["N", 0.3333, 0.5, 0.3746], ["N", 0.5, 0.8333, 0.3746], ["N", 0.5, 0.3333, 0.3746], ["N", 0.6667, 0.6667, 0.3746], ["N", 0.8333, 1.0, 0.3746], ["N", 0.6667, 0.1667, 0.3746], ["N", 0.8333, 0.5, 0.3746], ["N", 0.0, 0.8333, 0.3746], ["N", 1.0, 0.3333, 0.3746], ["H", 0.3333, 1.0, 0.3522], ["H", 0.1667, 0.1667, 0.3522], ["H", 0.3333, 0.5, 0.3522], ["H", 0.5, 0.8333, 0.3522], ["H", 0.6667, 0.6667, 0.3522], ["H", 0.6667, 0.1667, 0.3522], ["H", 0.8333, 0.5, 0.3522], ["H", 0.0, 0.8333, 0.3522], ["H", 1.0, 0.3333, 0.3522], ["Ga", 0.9899, 0.4923, 0.9991], ["Ga", 0.1655, 0.8305, 0.0023], ["Ga", 0.9998, 0.0017, 0.0018], ["Ga", 0.1651, 0.3338, 0.0008], ["Ga", 0.3311, 0.6659, 0.0007], ["Ga", 0.3288, 0.1633, 0.9999], ["Ga", 0.4957, 0.4995, 0.9995], ["Ga", 0.6634, 0.8307, 0.0023], ["Ga", 0.4991, 0.0018, 0.9985], ["Ga", 0.6629, 0.3346, 0.9978], ["Ga", 0.8246, 0.661, 0.0006], ["Ga", 0.83, 0.1662, 0.0006], ["N", 0.1601, 0.6598, 0.0135], ["N", 0.3318, 0.9987, 0.0149], ["N", 0.1653, 0.1675, 0.0145], ["N", 0.3318, 0.501, 0.0146], ["N", 0.4974, 0.8342, 0.0139], ["N", 0.4947, 0.3317, 0.0133], ["N", 0.6607, 0.6641, 0.0151], ["N", 0.8318, 0.9995, 0.0148], ["N", 0.6644, 0.1683, 0.0133], ["N", 0.8279, 0.4976, 0.0146], ["N", 0.9955, 0.8302, 0.0132], ["N", 0.9973, 0.3304, 0.0142], ["Ga", 0.1655, 0.6648, 0.057], ["Ga", 0.3341, 0.0005, 0.0573], ["Ga", 0.1673, 0.1673, 0.0574], ["Ga", 0.3339, 0.5004, 0.0573], ["Ga", 0.4995, 0.834, 0.057], ["Ga", 0.4998, 0.3333, 0.0565], ["Ga", 0.6656, 0.6658, 0.0576], ["Ga", 0.8333, 0.0005, 0.0576], ["Ga", 0.6661, 0.1672, 0.0565], ["Ga", 0.8324, 0.4991, 0.057], ["Ga", 0.999, 0.8325, 0.0571], ["Ga", 0.9998, 0.3331, 0.0571], ["N", 0.0, 0.5, 0.0712], ["N", 0.1667, 0.8333, 0.0712], ["N", 0.0, 0.0, 0.0712], ["N", 0.1667, 0.3333, 0.0712], ["N", 0.3333, 0.6667, 0.0712], ["N", 0.3333, 0.1667, 0.0712], ["N", 0.5, 0.5, 0.0712], ["N", 0.6667, 0.8333, 0.0712], ["N", 0.5, 0.0, 0.0712], ["N", 0.6667, 0.3333, 0.0712], ["N", 0.8333, 0.6667, 0.0712], ["N", 0.8333, 0.1667, 0.0712], ["Ga", 0.0, 0.5, 0.1143], ["Ga", 0.1667, 0.8333, 0.1143], ["Ga", 0.0, 0.0, 0.1143], ["Ga", 0.1667, 0.3333, 0.1143], ["Ga", 0.3333, 0.6667, 0.1143], ["Ga", 0.3333, 0.1667, 0.1143], ["Ga", 0.5, 0.5, 0.1143], ["Ga", 0.6667, 0.8333, 0.1143], ["Ga", 0.5, 0.0, 0.1143], ["Ga", 0.6667, 0.3333, 0.1143], ["Ga", 0.8333, 0.6667, 0.1143], ["Ga", 0.8333, 0.1667, 0.1143], ["N", 0.1667, 0.6667, 0.1284], ["N", 0.3333, 1.0, 0.1284], ["N", 0.1667, 0.1667, 0.1284], ["N", 0.3333, 0.5, 0.1284], ["N", 0.5, 0.8333, 0.1284], ["N", 0.5, 0.3333, 0.1284], ["N", 0.6667, 0.6667, 0.1284], ["N", 0.8333, 1.0, 0.1284], ["N", 0.6667, 0.1667, 0.1284], ["N", 0.8333, 0.5, 0.1284], ["N", 0.0, 0.8333, 0.1284], ["N", 1.0, 0.3333, 0.1284], ["Ga", 0.1667, 0.6667, 0.1714], ["Ga", 0.3333, 1.0, 0.1714], ["Ga", 0.1667, 0.1667, 0.1714], ["Ga", 0.3333, 0.5, 0.1714], ["Ga", 0.5, 0.8333, 0.1714], ["Ga", 0.5, 0.3333, 0.1714], ["Ga", 0.6667, 0.6667, 0.1714], ["Ga", 0.8333, 1.0, 0.1714], ["Ga", 0.6667, 0.1667, 0.1714], ["Ga", 0.8333, 0.5, 0.1714], ["Ga", 0.0, 0.8333, 0.1714], ["Ga", 1.0, 0.3333, 0.1714], ["N", 0.0, 0.5, 0.1855], ["N", 0.1667, 0.8333, 0.1855], ["N", 0.0, 0.0, 0.1855], ["N", 0.1667, 0.3333, 0.1855], ["N", 0.3333, 0.6667, 0.1855], ["N", 0.3333, 0.1667, 0.1855], ["N", 0.5, 0.5, 0.1855], ["N", 0.6667, 0.8333, 0.1855], ["N", 0.5, 0.0, 0.1855], ["N", 0.6667, 0.3333, 0.1855], ["N", 0.8333, 0.6667, 0.1855], ["N", 0.8333, 0.1667, 0.1855], ["Ga", 0.0, 0.5, 0.2285], ["Ga", 0.1667, 0.8333, 0.2285], ["Ga", 0.0, 0.0, 0.2285], ["Ga", 0.1667, 0.3333, 0.2285], ["Ga", 0.3333, 0.6667, 0.2285], ["Ga", 0.3333, 0.1667, 0.2285], ["Ga", 0.5, 0.5, 0.2285], ["Ga", 0.6667, 0.8333, 0.2285], ["Ga", 0.5, 0.0, 0.2285], ["Ga", 0.6667, 0.3333, 0.2285], ["Ga", 0.8333, 0.6667, 0.2285], ["Ga", 0.8333, 0.1667, 0.2285], ["N", 0.1667, 0.6667, 0.2426], ["N", 0.3333, 1.0, 0.2426], ["N", 0.1667, 0.1667, 0.2426], ["N", 0.3333, 0.5, 0.2426], ["N", 0.5, 0.8333, 0.2426], ["N", 0.5, 0.3333, 0.2426], ["N", 0.6667, 0.6667, 0.2426], ["N", 0.8333, 1.0, 0.2426], ["N", 0.6667, 0.1667, 0.2426], ["N", 0.8333, 0.5, 0.2426], ["N", 0.0, 0.8333, 0.2426], ["N", 1.0, 0.3333, 0.2426], ["H", 0.3333, 1.0, 0.2651], ["H", 0.1667, 0.1667, 0.2651], ["H", 0.3333, 0.5, 0.2651], ["H", 0.5, 0.8333, 0.2651], ["H", 0.6667, 0.6667, 0.2651], ["H", 0.6667, 0.1667, 0.2651], ["H", 0.8333, 0.5, 0.2651], ["H", 0.0, 0.8333, 0.2651], ["H", 1.0, 0.3333, 0.2651], ["O", 0.3082, 0.8495, 0.7045], ["N", 0.5089, 0.0596, 0.664], ["O", 0.7025, 0.6589, 0.9047], ["Ti", 0.0249, 0.8603, 0.8325], ["O", 0.442, 0.1097, 0.796], ["Ti", 0.1016, 0.5897, 0.8327], ["O", 0.7662, 0.6196, 0.962], ["O", 0.1798, 0.252, 0.8989], ["Ti", 0.1663, 0.9696, 0.9394], ["O", 0.4029, 0.5327, 0.7954], ["O", 0.2952, 0.1243, 0.9599], ["O", 0.6872, 0.5932, 0.6981], ["Ti", 0.5075, 0.8605, 0.8389], ["O", 0.8218, 0.1373, 0.9595], ["Ti", 0.0197, 0.357, 0.6808], ["O", 0.9693, 0.1785, 0.8599], ["Ti", 0.2263, 0.3968, 0.8152], ["O", 0.0692, 0.2159, 0.8053], ["Ti", 0.4718, 0.695, 0.7709], ["O", 0.473, 0.8077, 0.8019], ["Ti", 0.8268, 0.1761, 0.7609], ["O", 0.8464, 0.3204, 0.6955], ["O", 0.9559, 0.3503, 0.754], ["O", 0.1444, 0.9989, 0.7008], ["O", 0.2137, 0.3847, 0.7553], ["O", 0.6928, 0.842, 0.9615], ["O", 0.9906, 0.8414, 0.9205], ["Ti", 0.6691, 0.5246, 0.7351], ["O", 0.3071, 0.1625, 0.6598], ["O", 0.6489, 0.1951, 0.9119], ["O", 0.2789, 0.6997, 0.8493], ["O", 0.1511, 0.324, 0.658], ["O", 0.176, 0.866, 0.6564], ["O", 0.0748, 0.6342, 0.7601], ["Ti", 0.4959, 0.1671, 0.7576], ["Ti", 0.2655, 0.8553, 0.8791], ["Ti", 0.7147, 0.7874, 0.8794], ["O", 0.7171, 0.4051, 0.7168], ["N", 0.534, 0.7251, 0.8627], ["O", 0.6927, 0.3846, 0.6569], ["Ti", 0.8355, 0.0327, 0.6803], ["O", 0.0022, 0.0121, 0.9597], ["Ti", 0.1317, 0.5033, 0.7512], ["O", 0.0375, 0.9169, 0.7577], ["O", 0.1974, 0.5078, 0.9078], ["O", 0.3056, 0.674, 0.6592], ["Ti", 0.3503, 0.0181, 0.6836], ["Ti", 0.1383, 0.1385, 0.6785], ["O", 0.1891, 0.3643, 0.9608], ["Ti", 0.6542, 0.179, 0.7045], ["O", 0.3282, 0.6665, 0.7488], ["Ti", 0.1245, 0.1028, 0.7794], ["O", 0.5456, 0.3548, 0.7605], ["N", 0.8176, 0.6773, 0.7545], ["Ti", 0.915, 0.6956, 0.8971], ["Ta", 0.8337, 0.9909, 0.9427], ["O", 0.9839, 0.6969, 0.7061], ["N", 0.6558, 0.1631, 0.7484], ["Ti", 0.639, 0.5024, 0.9375], ["Ti", 0.822, 0.4935, 0.6815], ["O", 0.4566, 0.1364, 0.7159], ["Ti", 0.3449, 0.0829, 0.831], ["Ti", 0.3156, 0.6943, 0.6979], ["O", 0.2706, 0.4361, 0.8541], ["Ti", 0.6149, 0.6983, 0.681], ["O", 0.9254, 0.0661, 0.7602], ["Ti", 0.3104, 0.5036, 0.9396], ["N", 0.9947, 0.9933, 0.6579], ["O", 0.142, 0.505, 0.7086], ["O", 0.023, 0.7027, 0.8216], ["O", 0.1788, 0.9455, 0.8566], ["O", 0.6992, 0.9706, 0.8421], ["O", 0.7017, 0.8638, 0.657], ["O", 0.8608, 0.1687, 0.6544], ["O", 0.4185, 0.5133, 0.9028], ["O", 0.9342, 0.4433, 0.961], ["Ta", 0.3767, 0.3797, 0.7651], ["O", 0.8778, 0.6752, 0.656], ["O", 0.8134, 0.5074, 0.9123], ["O", 0.0051, 0.1767, 0.6995], ["O", 0.308, 0.2856, 0.8023], ["O", 0.8062, 0.1695, 0.8003], ["O", 0.8203, 0.8704, 0.7078], ["O", 0.6611, 0.8265, 0.763], ["O", 0.3348, 0.6699, 0.9587], ["O", 0.2702, 0.1779, 0.753], ["O", 0.9869, 0.4833, 0.6575], ["O", 0.1799, 0.8322, 0.9609], ["Ti", 0.3526, 0.3266, 0.8859], ["O", 0.8752, 0.7829, 0.8627], ["Ti", 0.814, 0.3579, 0.9312], ["Ti", 0.3548, 0.6168, 0.8788], ["N", 0.4832, 0.9981, 0.9569], ["O", 0.0237, 0.449, 0.857], ["O", 0.0779, 0.7088, 0.8834], ["O", 0.9259, 0.2972, 0.91], ["O", 0.5131, 0.5721, 0.6546], ["Ti", 0.024, 0.8404, 0.6766], ["Ta", 0.8348, 0.8679, 0.7483], ["Ta", 0.8833, 0.0886, 0.8262], ["O", 0.4681, 0.3082, 0.9124], ["O", 0.4948, 0.7228, 0.7027], ["O", 0.7159, 0.0523, 0.7055], ["O", 0.4183, 0.9706, 0.85], ["N", 0.2999, 0.9701, 0.9132], ["N", 0.6392, 0.333, 0.9561], ["Ti", 0.5058, 0.171, 0.9318], ["O", 0.3802, 0.2266, 0.8544], ["O", 0.1719, 0.0096, 0.8069], ["O", 0.7862, 0.9473, 0.903], ["O", 0.5118, 0.553, 0.7457], ["Ti", 0.0613, 0.3389, 0.8862], ["Ti", 0.3459, 0.8455, 0.9399], ["Ti", 0.0075, 0.7367, 0.7453], ["O", 0.9176, 0.9406, 0.8158], ["O", 0.147, 0.5056, 0.8022], ["O", 0.3693, 0.7814, 0.9012], ["O", 0.4835, 0.5051, 0.958]]}, "structure_after_r2scan": {"lattice_angstrom": [[9.567, 5.524, 0.0], [-9.567, 5.524, 0.0], [0.0, 0.0, 45.457]], "sites_fractional": [["Ga", 0.0022, 0.5016, 0.6166], ["Ga", 0.1724, 0.8376, 0.6157], ["Ga", 0.0011, 0.0002, 0.6164], ["Ga", 0.1696, 0.3349, 0.6165], ["Ga", 0.3347, 0.6682, 0.619], ["Ga", 0.3347, 0.1677, 0.6189], ["Ga", 0.5042, 0.5069, 0.6168], ["Ga", 0.6724, 0.8376, 0.6171], ["Ga", 0.5063, 0.0075, 0.6217], ["Ga", 0.6705, 0.3377, 0.6164], ["Ga", 0.8401, 0.6686, 0.6162], ["Ga", 0.8378, 0.1688, 0.6154], ["N", 0.1692, 0.6687, 0.6034], ["N", 0.3404, 0.005, 0.6037], ["N", 0.1694, 0.1678, 0.6031], ["N", 0.3353, 0.5032, 0.6033], ["N", 0.503, 0.8374, 0.6054], ["N", 0.501, 0.3363, 0.6044], ["N", 0.6742, 0.6718, 0.6028], ["N", 0.8362, 0.0018, 0.602], ["N", 0.6702, 0.1701, 0.6038], ["N", 0.8372, 0.5019, 0.602], ["N", 0.0048, 0.8361, 0.6022], ["N", 0.0038, 0.3364, 0.6024], ["Ga", 0.1671, 0.6668, 0.5604], ["Ga", 0.3352, 0.0013, 0.5608], ["Ga", 0.1673, 0.1668, 0.5603], ["Ga", 0.3333, 0.5007, 0.5604], ["Ga", 0.5001, 0.8344, 0.5615], ["Ga", 0.4995, 0.3334, 0.5607], ["Ga", 0.668, 0.6677, 0.5601], ["Ga", 0.8337, 0.9998, 0.5596], ["Ga", 0.6662, 0.1663, 0.5606], ["Ga", 0.834, 0.5004, 0.5597], ["Ga", 0.0005, 0.8337, 0.5598], ["Ga", 0.0006, 0.3339, 0.5598], ["N", 0.0, 0.5, 0.546], ["N", 0.1667, 0.8333, 0.546], ["N", 0.0, 0.0, 0.546], ["N", 0.1667, 0.3333, 0.546], ["N", 0.3333, 0.6667, 0.546], ["N", 0.3333, 0.1667, 0.546], ["N", 0.5, 0.5, 0.546], ["N", 0.6667, 0.8333, 0.546], ["N", 0.5, 0.0, 0.546], ["N", 0.6667, 0.3333, 0.546], ["N", 0.8333, 0.6667, 0.546], ["N", 0.8333, 0.1667, 0.546], ["Ga", 0.0, 0.5, 0.503], ["Ga", 0.1667, 0.8333, 0.503], ["Ga", 0.0, 0.0, 0.503], ["Ga", 0.1667, 0.3333, 0.503], ["Ga", 0.3333, 0.6667, 0.503], ["Ga", 0.3333, 0.1667, 0.503], ["Ga", 0.5, 0.5, 0.503], ["Ga", 0.6667, 0.8333, 0.503], ["Ga", 0.5, 0.0, 0.503], ["Ga", 0.6667, 0.3333, 0.503], ["Ga", 0.8333, 0.6667, 0.503], ["Ga", 0.8333, 0.1667, 0.503], ["N", 0.1667, 0.6667, 0.4889], ["N", 0.3333, 1.0, 0.4889], ["N", 0.1667, 0.1667, 0.4889], ["N", 0.3333, 0.5, 0.4889], ["N", 0.5, 0.8333, 0.4889], ["N", 0.5, 0.3333, 0.4889], ["N", 0.6667, 0.6667, 0.4889], ["N", 0.8333, 1.0, 0.4889], ["N", 0.6667, 0.1667, 0.4889], ["N", 0.8333, 0.5, 0.4889], ["N", 0.0, 0.8333, 0.4889], ["N", 1.0, 0.3333, 0.4889], ["Ga", 0.1667, 0.6667, 0.4458], ["Ga", 0.3333, 1.0, 0.4458], ["Ga", 0.1667, 0.1667, 0.4458], ["Ga", 0.3333, 0.5, 0.4458], ["Ga", 0.5, 0.8333, 0.4458], ["Ga", 0.5, 0.3333, 0.4458], ["Ga", 0.6667, 0.6667, 0.4458], ["Ga", 0.8333, 1.0, 0.4458], ["Ga", 0.6667, 0.1667, 0.4458], ["Ga", 0.8333, 0.5, 0.4458], ["Ga", 0.0, 0.8333, 0.4458], ["Ga", 1.0, 0.3333, 0.4458], ["N", 0.0, 0.5, 0.4317], ["N", 0.1667, 0.8333, 0.4317], ["N", 0.0, 0.0, 0.4317], ["N", 0.1667, 0.3333, 0.4317], ["N", 0.3333, 0.6667, 0.4317], ["N", 0.3333, 0.1667, 0.4317], ["N", 0.5, 0.5, 0.4317], ["N", 0.6667, 0.8333, 0.4317], ["N", 0.5, 0.0, 0.4317], ["N", 0.6667, 0.3333, 0.4317], ["N", 0.8333, 0.6667, 0.4317], ["N", 0.8333, 0.1667, 0.4317], ["Ga", 0.0, 0.5, 0.3887], ["Ga", 0.1667, 0.8333, 0.3887], ["Ga", 0.0, 0.0, 0.3887], ["Ga", 0.1667, 0.3333, 0.3887], ["Ga", 0.3333, 0.6667, 0.3887], ["Ga", 0.3333, 0.1667, 0.3887], ["Ga", 0.5, 0.5, 0.3887], ["Ga", 0.6667, 0.8333, 0.3887], ["Ga", 0.5, 0.0, 0.3887], ["Ga", 0.6667, 0.3333, 0.3887], ["Ga", 0.8333, 0.6667, 0.3887], ["Ga", 0.8333, 0.1667, 0.3887], ["N", 0.1667, 0.6667, 0.3746], ["N", 0.3333, 1.0, 0.3746], ["N", 0.1667, 0.1667, 0.3746], ["N", 0.3333, 0.5, 0.3746], ["N", 0.5, 0.8333, 0.3746], ["N", 0.5, 0.3333, 0.3746], ["N", 0.6667, 0.6667, 0.3746], ["N", 0.8333, 1.0, 0.3746], ["N", 0.6667, 0.1667, 0.3746], ["N", 0.8333, 0.5, 0.3746], ["N", 0.0, 0.8333, 0.3746], ["N", 1.0, 0.3333, 0.3746], ["H", 0.3333, 1.0, 0.3522], ["H", 0.1667, 0.1667, 0.3522], ["H", 0.3333, 0.5, 0.3522], ["H", 0.5, 0.8333, 0.3522], ["H", 0.6667, 0.6667, 0.3522], ["H", 0.6667, 0.1667, 0.3522], ["H", 0.8333, 0.5, 0.3522], ["H", 0.0, 0.8333, 0.3522], ["H", 1.0, 0.3333, 0.3522], ["Ga", 0.9927, 0.4924, 0.9992], ["Ga", 0.1664, 0.8293, 0.0017], ["Ga", 0.9966, 0.0018, 0.9997], ["Ga", 0.1649, 0.331, 0.0014], ["Ga", 0.3318, 0.6627, 0.0011], ["Ga", 0.327, 0.1595, 0.9991], ["Ga", 0.4973, 0.4978, 0.9992], ["Ga", 0.6657, 0.835, 1.0], ["Ga", 0.4985, 0.9987, 0.999], ["Ga", 0.6625, 0.3304, 0.9986], ["Ga", 0.8246, 0.6591, 0.9996], ["Ga", 0.8283, 0.1662, 0.0019], ["N", 0.1617, 0.6595, 0.0137], ["N", 0.3313, 0.9969, 0.0148], ["N", 0.164, 0.1635, 0.0141], ["N", 0.3329, 0.4983, 0.0147], ["N", 0.4978, 0.8316, 0.0139], ["N", 0.4942, 0.3292, 0.013], ["N", 0.6621, 0.6664, 0.0138], ["N", 0.8322, 0.0001, 0.015], ["N", 0.6614, 0.1652, 0.0146], ["N", 0.829, 0.4964, 0.0143], ["N", 0.9955, 0.8305, 0.0118], ["N", 0.9985, 0.3305, 0.0146], ["Ga", 0.1657, 0.665, 0.057], ["Ga", 0.3341, 0.0004, 0.0572], ["Ga", 0.1667, 0.1662, 0.057], ["Ga", 0.334, 0.5, 0.0573], ["Ga", 0.5002, 0.8338, 0.0569], ["Ga", 0.4993, 0.3327, 0.0563], ["Ga", 0.6657, 0.6667, 0.0568], ["Ga", 0.8333, 0.0001, 0.0574], ["Ga", 0.6654, 0.1666, 0.0571], ["Ga", 0.8325, 0.4991, 0.0569], ["Ga", 0.9988, 0.8329, 0.0564], ["Ga", 1.0, 0.3333, 0.0573], ["N", 0.0, 0.5, 0.0712], ["N", 0.1667, 0.8333, 0.0712], ["N", 0.0, 0.0, 0.0712], ["N", 0.1667, 0.3333, 0.0712], ["N", 0.3333, 0.6667, 0.0712], ["N", 0.3333, 0.1667, 0.0712], ["N", 0.5, 0.5, 0.0712], ["N", 0.6667, 0.8333, 0.0712], ["N", 0.5, 0.0, 0.0712], ["N", 0.6667, 0.3333, 0.0712], ["N", 0.8333, 0.6667, 0.0712], ["N", 0.8333, 0.1667, 0.0712], ["Ga", 0.0, 0.5, 0.1143], ["Ga", 0.1667, 0.8333, 0.1143], ["Ga", 0.0, 0.0, 0.1143], ["Ga", 0.1667, 0.3333, 0.1143], ["Ga", 0.3333, 0.6667, 0.1143], ["Ga", 0.3333, 0.1667, 0.1143], ["Ga", 0.5, 0.5, 0.1143], ["Ga", 0.6667, 0.8333, 0.1143], ["Ga", 0.5, 0.0, 0.1143], ["Ga", 0.6667, 0.3333, 0.1143], ["Ga", 0.8333, 0.6667, 0.1143], ["Ga", 0.8333, 0.1667, 0.1143], ["N", 0.1667, 0.6667, 0.1284], ["N", 0.3333, 1.0, 0.1284], ["N", 0.1667, 0.1667, 0.1284], ["N", 0.3333, 0.5, 0.1284], ["N", 0.5, 0.8333, 0.1284], ["N", 0.5, 0.3333, 0.1284], ["N", 0.6667, 0.6667, 0.1284], ["N", 0.8333, 1.0, 0.1284], ["N", 0.6667, 0.1667, 0.1284], ["N", 0.8333, 0.5, 0.1284], ["N", 0.0, 0.8333, 0.1284], ["N", 1.0, 0.3333, 0.1284], ["Ga", 0.1667, 0.6667, 0.1714], ["Ga", 0.3333, 1.0, 0.1714], ["Ga", 0.1667, 0.1667, 0.1714], ["Ga", 0.3333, 0.5, 0.1714], ["Ga", 0.5, 0.8333, 0.1714], ["Ga", 0.5, 0.3333, 0.1714], ["Ga", 0.6667, 0.6667, 0.1714], ["Ga", 0.8333, 1.0, 0.1714], ["Ga", 0.6667, 0.1667, 0.1714], ["Ga", 0.8333, 0.5, 0.1714], ["Ga", 0.0, 0.8333, 0.1714], ["Ga", 1.0, 0.3333, 0.1714], ["N", 0.0, 0.5, 0.1855], ["N", 0.1667, 0.8333, 0.1855], ["N", 0.0, 0.0, 0.1855], ["N", 0.1667, 0.3333, 0.1855], ["N", 0.3333, 0.6667, 0.1855], ["N", 0.3333, 0.1667, 0.1855], ["N", 0.5, 0.5, 0.1855], ["N", 0.6667, 0.8333, 0.1855], ["N", 0.5, 0.0, 0.1855], ["N", 0.6667, 0.3333, 0.1855], ["N", 0.8333, 0.6667, 0.1855], ["N", 0.8333, 0.1667, 0.1855], ["Ga", 0.0, 0.5, 0.2285], ["Ga", 0.1667, 0.8333, 0.2285], ["Ga", 0.0, 0.0, 0.2285], ["Ga", 0.1667, 0.3333, 0.2285], ["Ga", 0.3333, 0.6667, 0.2285], ["Ga", 0.3333, 0.1667, 0.2285], ["Ga", 0.5, 0.5, 0.2285], ["Ga", 0.6667, 0.8333, 0.2285], ["Ga", 0.5, 0.0, 0.2285], ["Ga", 0.6667, 0.3333, 0.2285], ["Ga", 0.8333, 0.6667, 0.2285], ["Ga", 0.8333, 0.1667, 0.2285], ["N", 0.1667, 0.6667, 0.2426], ["N", 0.3333, 1.0, 0.2426], ["N", 0.1667, 0.1667, 0.2426], ["N", 0.3333, 0.5, 0.2426], ["N", 0.5, 0.8333, 0.2426], ["N", 0.5, 0.3333, 0.2426], ["N", 0.6667, 0.6667, 0.2426], ["N", 0.8333, 1.0, 0.2426], ["N", 0.6667, 0.1667, 0.2426], ["N", 0.8333, 0.5, 0.2426], ["N", 0.0, 0.8333, 0.2426], ["N", 1.0, 0.3333, 0.2426], ["H", 0.3333, 1.0, 0.2651], ["H", 0.1667, 0.1667, 0.2651], ["H", 0.3333, 0.5, 0.2651], ["H", 0.5, 0.8333, 0.2651], ["H", 0.6667, 0.6667, 0.2651], ["H", 0.6667, 0.1667, 0.2651], ["H", 0.8333, 0.5, 0.2651], ["H", 0.0, 0.8333, 0.2651], ["H", 1.0, 0.3333, 0.2651], ["O", 0.3115, 0.832, 0.7047], ["N", 0.5046, 0.0371, 0.6628], ["O", 0.7068, 0.638, 0.9039], ["Ti", 0.0255, 0.8292, 0.8331], ["O", 0.4441, 0.0837, 0.7973], ["Ti", 0.0933, 0.553, 0.8354], ["O", 0.765, 0.6082, 0.9612], ["O", 0.1832, 0.2152, 0.8984], ["Ti", 0.1744, 0.9569, 0.9371], ["O", 0.398, 0.5062, 0.796], ["O", 0.292, 0.1097, 0.9595], ["O", 0.6895, 0.576, 0.6991], ["Ti", 0.5125, 0.8345, 0.8403], ["O", 0.8092, 0.1597, 0.9615], ["Ti", 0.024, 0.3487, 0.68], ["O", 0.9703, 0.153, 0.8576], ["Ti", 0.2233, 0.3643, 0.8166], ["O", 0.0719, 0.182, 0.8049], ["Ti", 0.4754, 0.671, 0.7714], ["O", 0.479, 0.7801, 0.8035], ["Ti", 0.8259, 0.1401, 0.7561], ["O", 0.854, 0.3174, 0.696], ["O", 0.9611, 0.3135, 0.7533], ["O", 0.1451, 0.9887, 0.7012], ["O", 0.2191, 0.3578, 0.7536], ["O", 0.6986, 0.8765, 0.9603], ["O", 0.9957, 0.8225, 0.9221], ["Ti", 0.6653, 0.5011, 0.7356], ["O", 0.3098, 0.1537, 0.6597], ["O", 0.659, 0.1792, 0.9125], ["O", 0.2734, 0.6689, 0.8504], ["O", 0.1511, 0.3175, 0.657], ["O", 0.1754, 0.856, 0.6567], ["O", 0.0695, 0.5964, 0.7597], ["Ti", 0.4914, 0.1443, 0.759], ["Ti", 0.2618, 0.8246, 0.8793], ["Ti", 0.7172, 0.7755, 0.8792], ["O", 0.7082, 0.3791, 0.7162], ["N", 0.5279, 0.6998, 0.8654], ["O", 0.6951, 0.3757, 0.6564], ["Ti", 0.843, 0.0244, 0.6814], ["O", 0.9894, 0.0237, 0.9581], ["Ti", 0.1342, 0.4752, 0.7499], ["O", 0.0434, 0.8844, 0.7578], ["O", 0.192, 0.4713, 0.9083], ["O", 0.3102, 0.6606, 0.659], ["Ti", 0.3563, 0.003, 0.6836], ["Ti", 0.1432, 0.128, 0.679], ["O", 0.192, 0.3498, 0.9613], ["Ti", 0.6642, 0.1776, 0.7089], ["O", 0.3295, 0.6422, 0.7503], ["Ti", 0.1261, 0.0687, 0.7792], ["O", 0.5467, 0.3332, 0.7615], ["N", 0.8181, 0.6507, 0.7547], ["Ti", 0.9137, 0.6755, 0.8987], ["Ta", 0.8385, 0.0264, 0.9396], ["O", 0.9877, 0.6816, 0.706], ["N", 0.6618, 0.1602, 0.7508], ["Ti", 0.6429, 0.4914, 0.936], ["Ti", 0.8229, 0.4806, 0.6812], ["O", 0.4642, 0.1173, 0.7167], ["Ti", 0.3473, 0.0563, 0.8321], ["Ti", 0.3225, 0.6801, 0.6976], ["O", 0.2705, 0.4036, 0.8554], ["Ti", 0.6237, 0.6879, 0.6814], ["O", 0.9417, 0.04, 0.7585], ["Ti", 0.3132, 0.4885, 0.9403], ["N", 0.9952, 0.9854, 0.6586], ["O", 0.1487, 0.491, 0.7083], ["O", 0.0197, 0.6699, 0.8226], ["O", 0.183, 0.921, 0.857], ["O", 0.7084, 0.926, 0.844], ["O", 0.7046, 0.8577, 0.6581], ["O", 0.857, 0.1567, 0.6557], ["O", 0.4168, 0.4879, 0.9035], ["O", 0.951, 0.449, 0.9603], ["Ta", 0.3783, 0.3561, 0.7668], ["O", 0.876, 0.6704, 0.6563], ["O", 0.8148, 0.4851, 0.9132], ["O", 0.0151, 0.1716, 0.6992], ["O", 0.3146, 0.2633, 0.8039], ["O", 0.7971, 0.1103, 0.7967], ["O", 0.8258, 0.853, 0.7077], ["O", 0.6663, 0.8062, 0.7626], ["O", 0.3351, 0.6566, 0.9594], ["O", 0.2793, 0.1511, 0.7549], ["O", 0.9874, 0.4761, 0.6574], ["O", 0.186, 0.8216, 0.9606], ["Ti", 0.3585, 0.3035, 0.8861], ["O", 0.8818, 0.7674, 0.8637], ["Ti", 0.8151, 0.338, 0.9352], ["Ti", 0.3455, 0.5861, 0.8795], ["N", 0.4845, 0.987, 0.9574], ["O", 0.0217, 0.4169, 0.8613], ["O", 0.0732, 0.6832, 0.883], ["O", 0.9282, 0.2178, 0.914], ["O", 0.5209, 0.5629, 0.6551], ["Ti", 0.0243, 0.8292, 0.6776], ["Ta", 0.8388, 0.8431, 0.7482], ["Ta", 0.8835, 0.0517, 0.824], ["O", 0.4784, 0.2936, 0.9129], ["O", 0.5017, 0.7084, 0.7034], ["O", 0.7496, 0.0594, 0.7133], ["O", 0.4195, 0.9407, 0.8509], ["N", 0.3072, 0.9535, 0.9125], ["N", 0.6493, 0.3188, 0.9566], ["Ti", 0.5142, 0.1543, 0.9318], ["O", 0.3871, 0.2029, 0.8554], ["O", 0.1749, 0.98, 0.8077], ["O", 0.7802, 0.9254, 0.9031], ["O", 0.5139, 0.5325, 0.7474], ["Ti", 0.0606, 0.2935, 0.8871], ["Ti", 0.349, 0.8309, 0.9406], ["Ti", 0.0059, 0.7049, 0.7458], ["O", 0.9191, 0.905, 0.8132], ["O", 0.1392, 0.4693, 0.8052], ["O", 0.3591, 0.7513, 0.9025], ["O", 0.4864, 0.4925, 0.9578]]}, "definitions": "The barrier for holes is the channel's valence edge less the insulator's, and that for electrons is the insulator's conduction edge less the channel's. By our own rule, the glass's valence edge passes over one filled level for every 20 anions, which in oxides usually puts it 0.2 to 0.7 eV under the highest, and with nitrogen can put it further. Its conduction edge passes over up to as many empty levels that are spread over fewer than ten atoms.", "run_times": ["r²SCAN and HSE06 on the channel's crystal (4 atoms): 11 s on 16 vCPUs (Intel Xeon).", "melt, quench and vibrations of the glass with PET-MAD, 6 runs (106 atoms): 1,967 to 2,781 s each on 4 vCPUs (AMD EPYC).", "r²SCAN relaxation of the glass in the DFT code, 6 runs (106 atoms): 292 to 1,946 s each on 16 vCPUs (AMD EPYC, Intel Xeon).", "levels of the glass in the DFT code, once with HSE06 and twice with dielectric-dependent PBE0, 6 runs (106 atoms): 282 to 633 s each on 16 vCPUs (AMD EPYC, Intel Xeon).", "melt and quench of the insulator on the channel with PET-MAD, 10 runs (286 atoms): 1,204 to 2,540 s each on 16 vCPUs (AMD EPYC, Intel Xeon).", "r²SCAN relaxation of the stack in the DFT code, 10 runs (376 atoms): 294 to 1,005 s each on 16 vCPUs (AMD EPYC, Intel Xeon)."]}